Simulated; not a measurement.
{"formula": "Y2Au3Si", "space_group": "Fmmm", "property": "Mössbauer parameters", "of": {"nucleus": "197Au"}, "method": {"name": "r²SCAN", "program": "dft", "known_error": "Those of linear gold(I) were 11 to 38% too small, and those of square-planar gold(III) up to 1.9 mm/s off, most of all where the measured one is near zero."}, "notes": ["Spin–orbit coupling is left out, which can move the gradients at and beside Au. In our tests it moved some heavy elements' by next to nothing, and Bi's in Bi₂Se₃ by over half.", "The line was fitted to shifts from −1.47 to +2.45 mm/s, so one outside that range may be further off."], "structure": {"cell": {"a": 7.214, "b": 8.973, "c": 15.611}, "sites": [["Y", "8f", 0.25, 0.25, 0.25], ["Y", "8g", 0.2395, 0, 0], ["Au", "8i", 0, 0, 0.176], ["Au", "16m", 0, 0.2366, 0.4128], ["Si", "8i", 0, 0, 0.3351]], "relaxed_in": "r²SCAN", "starting_structure": "a guess, made by putting other elements into a known structure and scaling its cell"}, "values": {"sites": {"Au1": {"isomer_shift_mm_per_s": null, "quadrupole_splitting_mm_per_s": 4.29, "Vzz_1e21_V_per_m2": 40.4, "asymmetry": 0.05, "Vzz_axis": "along a"}, "Au2": {"isomer_shift_mm_per_s": null, "quadrupole_splitting_mm_per_s": 4.9, "Vzz_1e21_V_per_m2": 46.2, "asymmetry": 0.04, "Vzz_axis": "along a"}}}, "ground_state": {"method": "r²SCAN", "program": "dft", "energy_above_hull_meV_per_atom": 54, "magnetic_order": "none"}, "notes_on_the_results": {"notes": ["The parameters are for atoms at rest. Velocities are for the γ ray of 77.3 keV. The splitting has the sign of eQVzz, for the ground level's tabulated quadrupole moment Q of +547 mb (Stone, IAEA, INDC(NDS)-0833, 2021). A site's number counts its element's sites in the structure's order.", "At Au1 the isomer shift comes out as +4.53 mm/s.", "At Au2 the isomer shift comes out as +4.67 mm/s.", "By Löwdin's projections in the DFT code, Au1's d orbitals hold 9.59 electrons, and dxy + dx²−y² − (dxz + dyz)/2 − dz² is −0.06, with z along the axis of Vzz; Au2's d orbitals hold 9.60 electrons, and dxy + dx²−y² − (dxz + dyz)/2 − dz² is −0.06, with z along the axis of Vzz. These counts move charge from anions to cations, so they compare only between sites with like neighbours, and to about 0.03 electron. A positive imbalance makes Vzz more positive, but uneven p orbitals, which aren't counted, often outweigh it.", "The isomer shift is against a source in Pt, from the density at the nucleus by a straight line that is fitted to the measured shifts of 12 sites. It misses those by nearly a fifth of their range, so the shift isn't given as a value."]}, "run_times": {"this_property": ["r²SCAN single point with electric field gradients (12 atoms, 720 k-points): 2.4 min on 4 vCPUs (Intel Xeon).", "r²SCAN single point with electric field gradients on a coarser k-mesh as a check (12 atoms, 384 k-points): 41 s on 4 vCPUs (Intel Xeon).", "r²SCAN single point (12 atoms, 384 k-points): 11 s on 16 vCPUs (AMD EPYC).", "Together these used 15 vCPU-minutes."]}}